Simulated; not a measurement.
{"formula": "FeF3", "space_group": "Pm-3m", "property": "surface energy and band edges", "of": {"face": "(1 1 0)", "termination": "half a plane of FeF, with 2 F at 1.36 Å beneath it as cut"}, "method": {"name": "r²SCAN+U (U = 2.5 eV on Fe) on a slab, with HSE06 for the band edges that are marked so", "program": "dft", "known_error": "Magnets with a gap are untested, and on ten faces of other crystals ionisation energies were on average 0.8 eV too low in r²SCAN and 0.4 eV off in HSE06, and up to 1.7 and 1.1 too low. No slab in those tests had a U."}, "notes": ["The slab was started in the crystal's magnetic order, and no other was tried at the face.", "The band edges are the crystal's own, and leave out the face's states in the gap.", "The moments are sizes, for each element's outermost atoms, however deep those lie. Each is within a sphere whose radius is about 0.4 of its atom's shortest bond, so a change in that bond at the face changes the value by that alone.", "The cut leaves half of one plane on each side, and a face that ends in a whole plane can have very different values.", "The cut breaks 14.3 Fe–F (1.93 Å) bonds per nm², for the two new faces together.", "With a U, the d or f electrons at a face may have several states, and no other was sought.", "The slab is bare and stoichiometric. A learned potential (PET-OMat) chose its cut and starting positions, from which r²SCAN+U relaxed it, with its middle held. A reconstruction may have been missed.", "The remaining notes are on the crystal's structure and ground state.", "In our tests on five chlorides and bromides, the gap in r²SCAN with a U was up to 1.5 eV too narrow. We have tested no fluoride, whose gap may be several eV too narrow.", "r²SCAN+U can choose the wrong magnetic order, or give one to a crystal that really has none."], "caution": "Some of these results are doubtful; see the notes after them.", "structure": {"cell": {"a": 3.855}, "sites": [["Fe", "1a", 0, 0, 0], ["F", "3d", 0.5, 0, 0]], "relaxed_in": "r²SCAN+U (U = 2.5 eV on Fe)", "starting_structure": "a calculated one from the Materials Cloud three-dimensional crystals database, as copied in the data set Massive Atomic Diversity", "slab": {"atoms": 48, "thickness_A": 16.4, "surface_cell": {"a": 5.45, "b": 7.71, "gamma": 90.0}}}, "values": {"surface_energy_J_per_m2": 0.51, "ionisation_energy_eV": 10.84, "electron_affinity_eV": 6.54, "ionisation_energy_hse06_eV": 11.79, "electron_affinity_hse06_eV": 6.21, "gap_at_face_eV": 3.6, "filled_surface_states_above_valence_top_eV": 0.53, "empty_surface_states_below_conduction_bottom_eV": 0.16, "tensile_surface_stress_averaged_over_directions_N_per_m": 1.5, "outer_atoms_move_out_from_slab_middle_A": {"Fe": -1.01, "F": 0.74}, "moment_within_spheres_of_topmost_atoms_μB": {"Fe": 3.82}, "their_moment_within_spheres_in_the_crystal_μB": {"Fe": 4.08}}, "ground_state": {"method": "r²SCAN+U", "program": "dft", "energy_above_hull_meV_per_atom": 9, "magnetic_order": "antiferromagnetic"}, "notes_on_the_results": {"notes": ["Relaxing forms new Fe–F bonds of 1.97 Å in place of severed ones.", "It moves Fe atoms by up to 2.2 Å, so the values are of a face that has rearranged, and may no longer end as it was cut.", "The surface stress isn't converged with thickness: a thinner slab gives 1.3 N/m.", "The remaining notes are on the crystal's structure and ground state.", "The crystal lies 9 meV per atom above another structure of this formula, a measured one (COD 1000476) in space group R-3c."]}, "run_times": {"this_property": ["The learned potential PET-OMat, first guess at the structure, which DFT may not use (8 atoms): 8 s on 4 vCPUs (AMD EPYC).", "The learned potential PET-OMat, screening and relaxations of candidate slabs, 3 runs (at most 96 atoms): from 78 s (1 face) to 5.0 min (7 faces) on 16 vCPUs (AMD EPYC), summing to 8.1 min.", "r²SCAN+U relaxation in a fixed cell, 6 runs (spin-polarised, cell with vacuum): from 16 s (24 atoms, 9 k-points, 5 steps) to 4.5 min (80 atoms, 6 k-points, 10 steps) on 16 vCPUs (Intel Xeon), summing to 9.6 min.", "r²SCAN+U single point, 6 runs (spin-polarised, cell with vacuum): from 15 s (48 atoms, 6 k-points) to 1.8 min (80 atoms, 12 k-points) on 16 vCPUs, summing to 5.0 min.", "r²SCAN+U single point, 6 runs (spin-polarised): from 19 s (8 atoms, 112 k-points) to 2.3 min (32 atoms, 6 k-points, cell with vacuum) on 4 vCPUs (Intel Xeon), summing to 6.0 min.", "r²SCAN+U single point with band energies, 3 runs (spin-polarised, cell with vacuum): from 72 s (40 atoms, 16 k-points, bands at 17 k-points) to 4.6 min (80 atoms, 12 k-points, bands at 22 k-points) on 16 vCPUs (Intel Xeon), summing to 8.1 min.", "r²SCAN+U single point with band energies (8 atoms, 4×4×4 k-mesh, bands at 1 k-point, spin-polarised): 10 s on 4 vCPUs (Intel Xeon).", "HSE06 single point (8 atoms, 4×4×4 k-mesh, spin-polarised): 8 s on 16 vCPUs (AMD EPYC).", "HSE06 single point, 3 runs (spin-polarised, cell with vacuum): from 36 s (24 atoms, 9 k-points) to 3.3 min (32 atoms, 6 k-points) on 16 vCPUs, summing to 5.9 min.", "Together these used 10 vCPU-hours.", "These runs were for 3 cuts of its faces together."]}}